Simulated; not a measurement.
{"formula": "PrLuSe3", "space_group": "Cmcm", "property": "relaxed structure and ground state", "method": {"name": "PBE", "program": "our DFT code", "in_general": "The crystal is relaxed with density functional theory in our DFT code, a plane-wave PAW code, using PBE, a GGA functional, with spin. DFT starts from a learned potential's guess (PET-MAD or PET-OMat) where that lies near the starting structure, and from the starting structure too where the guess goes far. A few collinear magnetic orders are tried wherever a moment survives, and the relaxation keeps the starting symmetry unless such an order lowers it. All this is at 0 K, for perfectly ordered crystals, without zero-point energy, spin–orbit coupling, a Hubbard U or long-range dispersion forces.", "caveats": ["Holding 4f in the core can leave false steps in formation energy against La and Lu, which keep it in the valence. We haven't measured them in PBE. A frozen 4f shell overstates the lanthanides' contraction. In our r²SCAN tests against measured cells, insulators' volumes were typically 2% too large with Pr or Nd and 1 to 2% too small with Dy to Tm, against 0.5% too large with Y, La or Lu.", "Our PAW files hold the 4f electrons of Pr in the core, as those of a trivalent ion, so its 4f moments and levels are left out unless a method treats that shell by name."]}, "notes": ["Pr is calculated as trivalent, with its 4f electrons held in the core, so their moment and levels are left out. Its PAW file is pslibrary's, regenerated by Quantum ESPRESSO 7.5's atomic code with an added f projector that was set by agreement with VASP.", "Holding 4f in the core can leave false steps in formation energy against La and Lu, which keep it in the valence. We haven't measured them in PBE. A frozen 4f shell overstates the lanthanides' contraction. In our r²SCAN tests against measured cells, insulators' volumes were typically 2% too large with Pr or Nd and 1 to 2% too small with Dy to Tm, against 0.5% too large with Y, La or Lu."], "structure": {"cell": {"a": 4.048, "b": 13.16, "c": 10}, "sites": [["Pr", "4c", 0, 0.252, 0.25], ["Lu", "4a", 0, 0, 0], ["Se", "4c", 0, 0.9149, 0.25], ["Se", "8f", 0, 0.3569, 0.5611]], "relaxed_in": "PBE", "starting_structure": "a measured one from the Crystallography Open Database", "before_relaxation": {"space_group": "Cmcm", "cell": {"a": 4.005, "b": 12.996, "c": 9.865}, "sites": [["Pr", "4c", 0, 0.2518, 0.25], ["Lu", "4a", 0, 0, 0], ["Se", "4c", 0, 0.9135, 0.25], ["Se", "8f", 0, 0.3562, 0.5623]]}}, "values": {"volume_Å3_per_atom": 26.64, "density_g_per_cm3": 6.89, "formation_energy_eV_per_atom": -1.855, "band_gap_eV": 0.48, "least_direct_gap_eV": 0.9, "magnetic_order_without_4f_moments": "none"}, "measured": ["Measured at 193 K: a = 4.005 Å, b = 12.996 Å and c = 9.865 Å (Jin et al., Inorganic Chemistry, 2007; COD 4338939). The relaxed volume is 3.8% larger. In the measured cell, the relaxed fractional coordinates put every atom within 0.02 Å of its measured place."], "notes_on_the_results": {"notes": ["Relaxed PrLuSe₃: space group Cmcm, 10 atoms in the primitive cell, 26.64 Å³ per atom, 6.89 g/cm³", "Neighbours: Pr has 8 Se (2 at 2.95, 4 at 3.12 and 2 at 3.40 Å). Lu has 6 Se (2 at 2.74 and 4 at 2.83 Å) [LuSe₆ octahedron, angles 86 to 94°]. Se1 has 2 Lu at 2.74 Å and 2 Pr at 2.95 Å. Se2 has 2 Lu at 2.83 Å (91° apart) and 3 Pr (2 at 3.12 and 1 at 3.40 Å).", "Formation energy: −1.855 eV per atom, from double hcp Pr (space group P6_3/mmc), hcp Lu (space group P6_3/mmc) and trigonal Se (space group P3_121).", "Magnetism: no moments survive from a start with parallel spins. Pr's 4f moment is left out, since its 4f electrons are held in the core.", "Band gap (PBE): 0.48 eV, indirect, from Γ to the zone-boundary point k = (0, 1, 0). The least direct gap is 0.90 eV, at a point near k = (0, 0.67, 0). Here k is in the reciprocal axes of the conventional cell."]}, "run_times": {"this_calculation": ["Our DFT code, PBE single point, 3 runs (10 atoms): from 12 s (48 k-points, spin-polarised) to 19 s (192 k-points) on 4 vCPUs (AMD EPYC), summing to 45 s.", "Our DFT code, PBE relaxation (10 atoms, 80 k-points, 6 steps): 41 s on 4 vCPUs (AMD EPYC).", "Our DFT code, PBE single point with band energies, 2 runs (10 atoms, 96 k-points): 14 s (bands at 15 k-points) and 62 s (bands at 100 k-points) on 4 vCPUs.", "Together these used 11 vCPU-minutes."]}}